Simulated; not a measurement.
{"formula": "GaAs0.964N0.036", "space_group": "F-43m", "property": "random alloy", "of": {"alloy": "GaAs1-xNx", "x": 0.036}, "method": {"name": "r²SCAN on a special quasirandom cell of 110 atoms, at 0 K and without the entropy of mixing; the gap is HSE06's without spin–orbit coupling, self-consistent on one k-point, plus what a dense mesh adds in the end members, and with degenerate band edges averaged", "program": "Our DFT code, and icet 4.0 for the arrangement", "known_error": "In our tests on 14 alloys of tetrahedral semiconductors, the gap (with spin–orbit coupling, where that was calculated) was on average 0.2 eV narrower than the measured one (mostly at low temperature)."}, "notes": ["In our tests two codes' mixing energies differed by up to 1.3 meV per atom, which here would be 0.07 eV in the interaction parameter.", "The cell holds only 2 N atoms, so it is a rough stand-in for a random alloy, above all for the bowing.", "The distances are means over each shared site's 4 nearest atoms.", "The formation energy is relative to α-Ga, black As (not its usual form) and N₂ molecules.", "Our list of phases has no other structure of this formula, so none was compared."], "values": {"band_gap_eV": 1.08, "band_gap_with_spin_orbit_eV": 0.98, "gap_type": "direct", "valence_top_at": "Γ", "conduction_bottom_at": "Γ", "bowing_at_this_x_eV": 9.65, "bowing_with_spin_orbit_eV": 9.58, "end_members_gaps_in_this_structure_eV": {"GaAs": 1.36, "GaN": 3.0}, "mixing_energy_meV_per_atom": 29.0, "interaction_parameter_eV_per_shared_site": 1.655, "formation_energy_eV_per_atom": -0.432, "density_g_per_cm3": 5.32, "volume_Å3_per_atom": 22.22, "volume_above_vegards_law_percent": -0.1, "mean_nearest_neighbour_distances_Å": {"Ga–As": 2.45, "Ga–N": 2.06}}, "structure": {"cell": {"a": 5.622}, "sites": [["Ga", "4a", 0, 0, 0], [{"As": 0.964, "N": 0.036}, "4c", 0.25, 0.25, 0.25]], "relaxed_in": "r²SCAN", "starting_structure": "one between the relaxed GaAs and GaN, both begun in the structure of GaAs, which is a measured one from the Crystallography Open Database"}, "ground_state": {"method": "r²SCAN", "program": "our DFT code", "energy_above_hull_meV_per_atom": 29}, "repeats": [{"of": "a random alloy's supercell", "report": ["VASP and our DFT code each calculated the alloy's cell and its end members' again in r²SCAN, with the atoms held. The cell had fewer k-points than for its values, whose error the two codes share.", "VASP's mixing energy is 0.5 meV per atom lower, and its forces on the cell differ by up to 0.02 eV/Å.", "On those k-points the cell's gap is 0.65 eV in VASP, and 0.68 in our DFT code. HSE06 wasn't repeated."], "run_times": {"this_calculation": ["Our DFT code, r²SCAN single point with band energies (110 atoms, 1 k-point, bands at 1 k-point): 33 s on 16 vCPUs (AMD EPYC).", "Our DFT code, r²SCAN single point with band energies, 2 runs (2 atoms, bands at 1 k-point): 4 s (9×9×9 k-mesh) and 4 s (12×12×12 k-mesh) on 4 vCPUs (AMD EPYC)."]}}], "notes_on_the_results": {"notes": ["The gap with spin–orbit coupling is HSE06's, less the 0.10 eV that the coupling takes from r²SCAN's gap in this cell.", "The structure is the supercell's average, in GaAs's symmetry, and the atoms lie up to 0.39 Å from its sites. A learned potential took the relaxation's first steps, and DFT finished it."]}, "run_times": {"this_property": ["Our DFT code, r²SCAN single point, 6 runs (2 atoms): from 3 s (7×7×7 k-mesh, spin-polarised) to 11 s (6×6×6 k-mesh, spin-polarised) on 4 vCPUs, summing to 33 s.", "Our DFT code, r²SCAN relaxation, 2 runs (2 atoms, 7×7×7 k-mesh, 4 steps): 5 to 10 s each on 4 vCPUs.", "Our DFT code, r²SCAN relaxation (110 atoms, 2×2×2 k-mesh, 4 steps): 3.2 min on 16 vCPUs (AMD EPYC).", "Our DFT code, r²SCAN single point with band energies, 6 runs (2 atoms): from 3 s (7×7×7 k-mesh, bands at 2 k-points) to 14 s (8×8×8 k-mesh, bands at 96 k-points) on 4 vCPUs, summing to 35 s.", "Our DFT code, r²SCAN single point with band energies (110 atoms, 1 k-point, bands at 1 k-point): 35 s on 16 vCPUs (AMD EPYC).", "The learned potential PET-MAD, first guess at the structure, which DFT may not use (2 atoms): 17 s on 4 vCPUs (Intel Xeon).", "The learned potential PET-MAD, relaxations of the shaken end members, with the choice of their supercell (110 atoms): 48 s on 4 vCPUs (AMD EPYC).", "Our DFT code, HSE06 single point with band energies, 4 runs (2 atoms, bands at 2 k-points): from 6 s (55 k-points) to 10 s (7×7×7 k-mesh) on 16 vCPUs (AMD EPYC), summing to 31 s.", "icet and the learned potential PET-MAD, search for a special quasirandom structure, and its relaxation to start DFT from (110 atoms): 47 s on 4 vCPUs (AMD EPYC).", "Our DFT code, r²SCAN+SOC single point with band energies, 2 runs (2 atoms, 55 k-points, bands at 2 k-points): 4 to 7 s each on 4 vCPUs (AMD EPYC).", "Our DFT code, r²SCAN+SOC single point with band energies (110 atoms, 1 k-point, bands at 1 k-point): 2.5 min on 16 vCPUs (AMD EPYC).", "Our DFT code, HSE06 single point with unfolded bands (110 atoms, 1 k-point, bands at 1 k-point): 31 min on 32 vCPUs (AMD EPYC).", "Together these used 19 vCPU-hours.", "Its runs, timed or not, include those on its pure end members."]}}